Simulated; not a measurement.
{"fragment": "RuO", "formula": "RuO", "covered_by": "O*, 4 in the cell, or 3.9 a nm²", "face": "Ru(0001)", "about": "Part of a network of reactions for the thermal atomic layer deposition of Ru on itself. The slab was cut from the crystal at rev-vdW-DF2's lattice (a = 2.711, c = 4.276 Å), and is 6.4 Å thick, with its lowest 50% of atoms held. In rev-vdW-DF2's tests of this slab with Cl, CO and an adatom, a finer k-mesh than the energies' moved an energy of adsorption by up to 0.01 eV (0.5%), a wider cell (where the site was the same) by 0.01 eV (0.6%), and more held layers by 0.07 eV (3.3%), where the percentages are of those energies' mean size.", "method": "Plane-wave PAW DFT in our DFT code. rev-vdW-DF2 made the structures and vibrations, from starts that learned potentials proposed, and r²SCAN+rVV10, optB88-vdW and RPBE are single points on those structures. optB88-vdW is close kin to rev-vdW-DF2, so their agreement shows little. RPBE has no dispersion, so it binds large fragments too weakly, to the slab and to each other. A star marks what is adsorbed. Energies are electronic, with no zero-point energy unless they say so. PET-MAD ran with D3 dispersion. The slab is Ru64, with its lowest 32 atoms held, in a cell of 1.02 nm² by 22.5 Å, with a dipole correction. Its k-mesh is 2×2 shifted for structures and 3×3 shifted for energies, which are extrapolated from a Gaussian smearing of 0.2 eV. Each energy had a search for lower electronic states. rev-vdW-DF2's also tested for a magnet, and the other methods have spin only where it found one. In a bond or a structure the slab's atoms are marked (s) and the layer's (l), and z is from the slab's highest atom under the layer alone. Atoms count as bonded within 1.22 times the sum of their covalent radii plus 0.1 Å, and hollows of different stacking aren't told apart. Wavenumbers are with the slab held still, so by the reduced mass the stretch of a bond to one of its atoms is too low, by up to about half where that atom is much the lighter. The layer is held still too, so the stretch of a heavy atom's bond to one of its light atoms can be several times too low. The layer's copies are spectators, and whatever the equation names is added to them. Every structure has that same count, which stay whole on the slab but are arranged anew, and its energy is taken against the layer alone, as its own search arranged it, which needn't be the lowest way. What is added can squeeze the spectators into the rest of a small cell, which can cost more than on a wide face at this coverage. Only a metal atom that is added, bare or in a complex, may bond to spectators, and not if one of its ligands is their like. Any other bond to one counts as another species, and so as another step. Whether such a layer would form, or last at a process's temperature, isn't tested here.", "the_layer_alone_in_rev-vdW-DF2": {"copies_by_their_bonds": {"O to 3 Ru": 4}}, "known_errors": ["Against 9 binding energies of H, O and small molecules on Ru, Rh and Ir, derived from measurements, the mean absolute error was 0.33 eV (29% of the mean size) in rev-vdW-DF2, 0.49 (43%) in r²SCAN+rVV10, 0.33 (29%) in optB88-vdW and 0.29 (25%) in RPBE. In rev-vdW-DF2, all of them were too strong. RPBE's error is mostly that of NH₃ and two alkanes, which it binds too weakly or not at all. In rev-vdW-DF2, 7 differences between them of over 0.2 eV (0.61 on average) were 25% off, and 100% had the right sign. So rev-vdW-DF2 missed our pass mark (0.2 eV and 25%, with differences under 50% off and 85% right in sign). Trends between faces are barely tested. No measured case had a halogen, a precursor or a large ligand, or was on Mo or a compound.", "In all 26 whole reactions that were checked against tabulated enthalpies (of metal halides, carbonyls and RuO₄), all four methods put the way from the gaseous precursor to the film too far uphill, by a mean 1.6 to 1.9 eV a molecule (47% to 57% of the mean size). Their spread doesn't show this error, and how it's shared among the steps is unknown.", "That check is of clean faces. Among spectators only two values were checked, water's binding among O on Ru and CO's barrier to burning among O on Rh (with 0.44 of a layer, against the measured 0.5), and the mean absolute error was 0.18 eV (20% of the mean size) in rev-vdW-DF2, 0.33 (37%) in r²SCAN+rVV10, 0.18 (21%) in optB88-vdW and 0.27 (30%) in RPBE. These are too few for a pass.", "A lower arrangement may exist. A fragment that is no step's reactant has seldom had such a start.", "Of 161 random states and tops on covered faces, a search twice as long from another seed found one lower by over 0.1 eV for 29 (18%), by 1.12 eV at most, and only a higher one for 25. It found one for 1 of the 2 that had none.", "In 14 random cases with no spin in the narrower cells, VASP's r²SCAN+rVV10 gave the saddles' heights over their two ends within 0.008 eV of this program's on average (1.0% of their mean size), and 0.04 eV at worst."], "search": "The learned potential PET-MAD relaxed 56 starts, and then 32 changes to the lowest. Some were set aside, as it bonded to a spectator (8 starts); it broke up (1 start). Another learned potential relaxed the lowest again. DFT relaxed 5 of the proposed structures.", "reaction": "Ru(solid) + H2O(g) → RuO* + H2(g)", "its_energy_eV": {"covered": {"rev-vdW-DF2": 1.96, "r²SCAN+rVV10": 2.16, "optB88-vdW": 1.85, "RPBE": 1.95, "range": "0.31 eV, 16% of their mean size (0.31 eV without RPBE)", "signs": "agree"}, "clean": {"rev-vdW-DF2": 1.22, "r²SCAN+rVV10": 1.3, "optB88-vdW": 1.08, "RPBE": 1.2}}, "rise_from_the_clean_face_eV": {"rev-vdW-DF2": 0.74, "r²SCAN+rVV10": 0.85, "optB88-vdW": 0.76, "RPBE": 0.74, "range": "0.11 eV, 14% of their mean size (0.11 eV without RPBE)", "signs": "agree"}, "in_rev-vdW-DF2": {"bonded": "Ru to 3 Ru", "bonded_on_the_clean_face": "Ru to 3 Ru", "bonds_to_the_slab_Å": {"Ru1–Ru(s)": [2.46, 2.46, 2.46]}, "own_bonds_Å": {"Ru1–O2": 1.69}, "bader_charge_e": -0.05, "bader_charges_e": {"Ru1": 0.58, "O2": -0.63}, "work_function_eV": {"the_layer_alone": 5.46, "with_it": 6.14}, "wavenumbers_cm-1": "70 70 132 138 187 911", "to_the_nearest_spectators_Å": ["Ru1–O(l) 4.63", "Ru1–O(l) 5.44", "Ru1–O(l) 5.44"], "structure_Å": "Ru1 0.00 0.00 1.79; O2 0.00 0.02 3.48; Ru(s) -1.43 -0.83 -0.03; Ru(s) 1.43 -0.83 -0.03; Ru(s) -0.01 1.65 -0.03; O(l) 0.00 -4.60 1.25; O(l) -2.61 4.73 1.17; O(l) 2.62 4.73 1.17"}, "run_times": ["a search for a fragment's layers with the learned potential PET-MAD (82 atoms): 707 s on 16 vCPUs (AMD EPYC).", "anneals by molecular dynamics, and relaxations with a learned potential, and not DFT (68 atoms): 100 s on one shared H100.", "relaxations with a learned potential, and not DFT, 2 runs (68 to 70 atoms): 1 s each on one shared H100.", "rev-vdW-DF2 relaxation of a slab in our DFT code, 9 runs (68 to 70 atoms): 27 to 367 s each on 16 vCPUs (AMD EPYC, Intel Xeon).", "rev-vdW-DF2 single point on a slab in our DFT code, with a search for lower electronic states, 4 runs (68 to 70 atoms): 15 to 647 s each on 16 vCPUs (AMD EPYC, Intel Xeon).", "a search for a fragment's poses with the learned potential PET-MAD (66 atoms): 74 s on 16 vCPUs (AMD EPYC).", "a search for a fragment's poses among spectators with the learned potential PET-MAD (70 atoms): 84 s on 16 vCPUs (AMD EPYC).", "r²SCAN+rVV10 single point on a slab in our DFT code, with a search for lower electronic states, 2 runs (68 to 70 atoms): 106 to 116 s each on 16 vCPUs (AMD EPYC).", "optB88-vdW single point on a slab in our DFT code, with a search for lower electronic states, 2 runs (68 to 70 atoms): 42 to 50 s each on 16 vCPUs (AMD EPYC).", "RPBE single point on a slab in our DFT code, with a search for lower electronic states, 2 runs (68 to 70 atoms): 25 to 142 s each on 16 vCPUs (AMD EPYC, Intel Xeon).", "rev-vdW-DF2 force constants of an adsorbate by finite differences in our DFT code (70 atoms): 484 s on 16 vCPUs (Intel Xeon)."]}